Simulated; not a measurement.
{"formula": "LaErS3", "space_group": "P2_1/m", "property": "surface energy and band edges", "of": {"face": "(0 0 1)", "terminations": ["La, with S at 0.58 Å beneath it as cut", "S, with Er at 0.23 Å beneath it as cut"]}, "method": {"name": "r²SCAN on a slab, with HSE06 for the band edges that are marked so", "program": "our DFT code", "known_error": "In our tests on ten faces, ionisation energies were on average 0.4 eV off in HSE06 and 0.8 in r²SCAN, and up to 1.1 and 1.7 too low (MgO), and seven faces' affinities 0.3 and 0.4 eV off on average, and up to 0.9 and 1.2; the surface energy is untested."}, "notes": ["The cut breaks 9.0 La–S (2.96 to 3.36 Å) and 6.8 Er–S (2.70 to 2.94 Å) bonds per nm², for the two new faces together.", "The slab's two sides differ, so its energy and stress are their means, and any pair of numbers is in the order of the terminations.", "The band edges leave out the 4f levels of Er, which may really lie in the gap and set the ionisation energy or the affinity.", "The slab is bare and stoichiometric. A learned potential (PET-OMat) chose its cut and starting positions, from which r²SCAN relaxed it, with its middle held. A reconstruction may have been missed.", "The remaining notes are on the crystal's structure and ground state.", "Er is calculated as trivalent, with its 4f electrons held in the core, so their moment and levels are left out. Its PAW file is pslibrary's, regenerated with an added f projector that was set by agreement with VASP."], "structure": {"cell": {"a": 11.081, "b": 4.005, "c": 21.63, "beta": 101.28}, "sites": [["La", "2e", 0.0913, 0.25, 0.3651], ["La", "2e", 0.1999, 0.25, 0.0362], ["La", "2e", 0.3096, 0.25, 0.2337], ["La", "2e", 0.6987, 0.25, 0.2659], ["Er", "2e", 0.0286, 0.25, 0.8499], ["Er", "2e", 0.1815, 0.25, 0.5465], ["Er", "2e", 0.447, 0.25, 0.9167], ["Er", "2e", 0.5221, 0.25, 0.587], ["S", "2e", 0.0358, 0.25, 0.2296], ["S", "2e", 0.1251, 0.25, 0.6622], ["S", "2e", 0.2538, 0.25, 0.8252], ["S", "2e", 0.3653, 0.25, 0.4647], ["S", "2e", 0.4556, 0.25, 0.1343], ["S", "2e", 0.4926, 0.25, 0.7193], ["S", "2e", 0.6422, 0.25, 0.0138], ["S", "2e", 0.6571, 0.25, 0.4021], ["S", "2e", 0.7469, 0.25, 0.6721], ["S", "2e", 0.7951, 0.25, 0.8648], ["S", "2e", 0.9133, 0.25, 0.5347], ["S", "2e", 0.9424, 0.25, 0.0575]], "relaxed_in": "r²SCAN", "starting_structure": "a calculated one from the Materials Project", "slab": {"atoms": 80, "thickness_A": 42.4, "surface_cell": {"a": 4.0, "b": 11.08, "gamma": 90.0}}}, "values": {"mean_surface_energy_J_per_m2": 0.66, "ionisation_energy_eV": [4.73, 5.35], "electron_affinity_eV": [3.66, 4.29], "ionisation_energy_hse06_eV": [5.04, 5.65], "electron_affinity_hse06_eV": [3.56, 4.17], "mean_tensile_surface_stress_averaged_over_directions_N_per_m": 0.7, "outer_atoms_move_out_from_slab_middle_A": [{"La": -0.31}, {"S": 0.03}]}, "ground_state": {"method": "r²SCAN", "program": "our DFT code", "energy_above_hull_meV_per_atom": 0, "magnetic_order_without_4f_moments": "none"}, "notes_on_the_results": {"notes": ["The remaining notes are on the crystal's structure and ground state.", "At its size, the gap in r²SCAN is typically 20 to 40% too narrow, by our tests, and can be under half the real one."]}, "run_times": {"this_property": ["The learned potential PET-OMat, first guess at the structure, which DFT may not use (40 atoms): 10 s on 4 vCPUs (AMD EPYC).", "The learned potential PET-OMat, screening and relaxations of candidate slabs, 3 runs (at most 128 atoms): from 96 s (1 face) to 9.2 min (14 faces) on 16 vCPUs, summing to 13 min.", "Our DFT code, r²SCAN relaxation in a fixed cell, 6 runs (cell with vacuum): from 43 s (40 atoms, 8 k-points, 5 steps) to 4.2 min (120 atoms, 4 k-points, 7 steps) on 16 vCPUs, summing to 9.9 min.", "Our DFT code, r²SCAN single point, 12 runs: from 10 s (40 atoms, 20 k-points) to 1.8 min (80 atoms, 14 k-points, cell with vacuum) on 16 vCPUs, summing to 9.3 min.", "Our DFT code, r²SCAN single point, 2 runs (40 atoms, cell with vacuum): 55 s (4 k-points) and 65 s (6 k-points) on 4 vCPUs (Intel Xeon).", "Our DFT code, r²SCAN single point with band energies, 4 runs: from 28 s (40 atoms, 21 k-points, bands at 1 k-point) to 4.0 min (80 atoms, 14 k-points, bands at 15 k-points, cell with vacuum) on 16 vCPUs, summing to 9.7 min.", "Our DFT code, r²SCAN single point with band energies (40 atoms, 10 k-points, bands at 1 k-point): 46 s on 4 vCPUs (Intel Xeon).", "Our DFT code, HSE06 single point, 2 runs: 5.1 min (40 atoms, 6 k-points) and 4.3 h (80 atoms, 4 k-points, cell with vacuum) on 32 vCPUs (Intel Xeon).", "Our DFT code, HSE06 single point, 2 runs (40 atoms, cell with vacuum): 8.7 min (6 k-points) and 49 min (4 k-points) on 16 vCPUs.", "Together these used 167 vCPU-hours.", "These runs were for 3 cuts of its faces together."]}}